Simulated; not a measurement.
{"material": "HfO2 with Eu on 12.5% of the cation sites and compensating vacancies on 3.12% of the O sites, stress-free", "series": ["HfO2 with 4 X on cation sites and 2 anion vacancies, in a cell of 32 formula units, stress-free: the element X changes", "Fluorite oxides with 4 Eu on cation sites and 2 anion vacancies, in a cell of 32 formula units, stress-free: the host changes", "HfO2 with 2n Eu on cation sites and n anion vacancies, in a cell of 32 formula units, stress-free: the number n changes"], "method": "Plane-wave PAW DFT in our DFT code, with static nuclei, in a neutral periodic cell of 32 formula units, Hf28Eu4O62. Structures were searched with the learned potential PET-MAD, which also proposed the steps, and relaxed on r²SCAN+rVV10's forces at the k-point (¼, ¼, ¼). Values in r²SCAN, PBEsol and LDA are each relaxed again in that functional, on its own lattice, and HSE06's are single points on the r²SCAN+rVV10 structures. Energies, gaps and charges are taken on four k-points that include Γ, after a search for lower electronic states, which also tries spin in the main method, and in the others if the gap is narrow. A gap is between the last filled and the first empty level there, a defect's included. The smooth cutoff is centred at 570 eV, or 510 eV in HSE06. The cell's edges are free and its angles held. The polar phase's long axis is a, its polar and spacer layers alternate along b, and its polar axis is c. Space groups are those of the pure oxides. The starting state was tested for a plateau by relaxing its atoms further, towards 0.001 eV/Å, and then its cell if they moved, and any fall of over 0.5 meV per formula unit was kept. The reversed states and any minimum on a route weren't tested so. The cations are in one fixed quasi-random arrangement. The 4f shell of Eu is held in the core. Coordinations are Hoppe's effective ones, with their weighted bond lengths. The dopants' and vacancies' sites aren't searched again in the reversed state, so it can differ in energy. Uniform reversal is a climbing elastic band on which the rows of anions along c are held in step, as is the ions' net shift along a and b. The atoms are otherwise free. A barrier is its top over the starting state. That top wasn't tested for a second unstable direction, so a lower way may lie beside it. The polarisation is half the charge that a reversal moves along c, by Berry phases. Those phases, and the images' and the reversed state's energies, are at (¼, ¼, ¼). The steepest slope is the field along c at which the band's own path would run downhill throughout. Nothing is relaxed in a field, so it only estimates the intrinsic coercive field. Real films switch by nuclei and moving walls, at lower fields. The free path holds no atoms, and its barrier depends on the cell's size. It was searched with PET-MAD, on which its way between the saddles rests. The other methods have only the saddle that is highest in the main one.", "known_errors": ["The checks against measurements give mean differences, for r²SCAN+rVV10 unless another method is named. Our marks were set beforehand. A value's is in brackets, and changes between compositions or stresses have to be within 50% of their size, with 80% going the right way.", "The polarisation by the tetragonal route, against spontaneous ones inferred from Y-doped HfO2 films: 12% off on 3 values (mark 20%). This met our marks.", "That polarisation, against √3 times the remanent one of (111) HfO2 films with Ce, Y or Zr: 2.1 times as large on 5 values (mark 20%); the changes are 46% off; 2 of 2 go the right way. This missed our marks. A remanent value counts only the part of a film that is polar and switches.", "The steepest slope of a uniform reversal's energy against its polarisation, on the route where it's least, against the coercive fields along c of (111) HfO2 films with Ce, Y or Zr: 7.7 times as large on 5 values (mark 50%). This missed our marks. Films switch by nuclei and moving walls.", "Barriers have no measured values. Other dopants weren't checked, nor the effects of vacancies or strain.", "VASP's r²SCAN+rVV10 differs by 4% on 22 barriers (of 74 meV per formula unit on average).", "In undoped crystals, on 24 barriers (of 106 meV per formula unit on average), the differences from the RPA are 5% for r²SCAN+rVV10, 7% for r²SCAN, 5% for PBEsol, 9% for LDA and 12% for HSE06.", "The free path is searched twice, the second time harder, and the lower sound one is kept. ", "Our DFT code warns that the Berry phases' mesh is coarse, but 2×2×4 k-points changed 15 polarisations by 0.3% at most.", "Another quasi-random arrangement of the dopants changed 48 uniform barriers by 11% on average, and 37 meV per formula unit at most."], "starting_state": {"r²SCAN+rVV10": {"a_b_c_A": [5.26, 5.068, 5.123], "volume_per_cation_site_A3": 34.14, "by_element": {"Eu": {"coordination": 6.8, "bond_A": 2.329, "bader_charge_e": 2.21}, "Hf": {"coordination": 6.5, "bond_A": 2.125, "bader_charge_e": 2.72}, "O": {"coordination": 3.3, "bond_A": 2.139, "bader_charge_e": -1.37}}, "mean_anion_shifts_from_fluorite_A": {"tetragonal_along_a": 0.312, "polar_along_c": 0.244, "antipolar_along_c": 0.242}}, "gap_eV": {"r²SCAN+rVV10": 4.22, "HSE06": 5.37}}, "uniform_reversal": {"by the tetragonal structure": {"motion": "The threefold oxygens go back through their fluorite sites, and the same layers end polar.", "no_band_to_a_reversed_state": "In r²SCAN+rVV10 the reversed state relaxed to a structure nearer to the tetragonal phase. It ended 0.30 Å rms from the pure tetragonal phase, with 2 atoms over 0.7 Å from its sites, and 16% of the way to the antipolar phase.", "r²SCAN+rVV10": {"tetragonal_minimum": "a distorted one, in which only 52% of the Hf and Zr that could have eight bonds keep them", "anions'_mean_travel_against_the_cations_A": 0.245, "effective_charge_of_an_anion_over_that_travel_e": -1.97, "images": {"charge_switched_uC_per_cm2": [0.0, 5.5, 12.7, 22.7, 30.4, 39.0, 43.9], "energy_meV_per_formula_unit": [0.0, 9.3, 31.4, 44.7, 38.0, 24.1, 18.3], "largest_force_left_eV_per_A": 0.08}}, "top": {"r²SCAN+rVV10": {"a_b_c_A": [5.208, 5.101, 5.125], "volume_per_cation_site_A3": 34.04, "by_element": {"Eu": {"coordination": 7.1, "bond_A": 2.338, "bader_charge_e": 2.21}, "Hf": {"coordination": 6.4, "bond_A": 2.127, "bader_charge_e": 2.73}, "O": {"coordination": 3.3, "bond_A": 2.142, "bader_charge_e": -1.38}}, "mean_anion_shifts_from_fluorite_A": {"tetragonal_along_a": 0.235, "polar_along_c": 0.107, "antipolar_along_c": 0.105}}, "gap_eV": {"r²SCAN+rVV10": 4.42, "HSE06": 5.57}}}, "with the layers changing roles": {"motion": "The spacer layers turn polar as the polar ones turn into spacers. Halfway is the Pbcn structure, or the tetragonal one where the antipolar shift vanishes.", "barrier_meV_per_formula_unit": {"r²SCAN+rVV10": 51.0, "r²SCAN": 50.2, "PBEsol": 47.9, "LDA": 49.2, "HSE06": 47.0}, "polarisation_uC_per_cm2": {"r²SCAN+rVV10": 42.6, "r²SCAN": 40.8, "PBEsol": 42.1, "LDA": 42.6}, "steepest_slope_as_a_field_there_and_back_MV_per_cm": {"r²SCAN+rVV10": [10.1, 2.3], "r²SCAN": [10.4, 2.2], "PBEsol": [9.2, 1.7], "LDA": [8.6, 1.9]}, "reversed_state's_energy_meV_per_formula_unit": {"r²SCAN+rVV10": 46.2, "r²SCAN": 44.7, "PBEsol": 45.0, "LDA": 48.2}, "antipolar_shift_near_halfway_A": {"r²SCAN+rVV10": 0.06, "r²SCAN": 0.06, "PBEsol": 0.05, "LDA": 0.03}, "r²SCAN+rVV10": {"anions'_mean_travel_against_the_cations_A": 0.478, "effective_charge_of_an_anion_over_that_travel_e": -1.96, "images": {"charge_switched_uC_per_cm2": [0.0, 4.3, 9.1, 14.2, 19.5, 25.1, 32.9, 42.5, 51.4, 58.6, 64.4, 69.8, 71.7, 79.8, 85.2], "energy_meV_per_formula_unit": [0.0, 3.4, 12.0, 22.7, 31.8, 37.5, 39.7, 41.5, 46.4, 50.0, 50.9, 50.9, 50.8, 48.1, 46.2], "largest_force_left_eV_per_A": 0.08}}, "top": {"r²SCAN+rVV10": {"a_b_c_A": [5.246, 5.108, 5.108], "volume_per_cation_site_A3": 34.21, "by_element": {"Eu": {"coordination": 6.8, "bond_A": 2.328, "bader_charge_e": 2.21}, "Hf": {"coordination": 6.3, "bond_A": 2.123, "bader_charge_e": 2.73}, "O": {"coordination": 3.3, "bond_A": 2.14, "bader_charge_e": -1.37}}, "mean_anion_shifts_from_fluorite_A": {"tetragonal_along_a": 0.28, "polar_along_c": -0.141, "antipolar_along_c": 0.153}}, "gap_eV": {"r²SCAN+rVV10": 4.29, "HSE06": 5.41}}}, "across the cation planes": {"motion": "The threefold oxygens go on through a plane of cations, by the Pbcm structure. That moves charge the opposite way to the other two routes.", "barrier_meV_per_formula_unit": {"r²SCAN+rVV10": 177.4, "r²SCAN": 186.2, "PBEsol": 173.6, "LDA": 174.0, "HSE06": 201.0}, "polarisation_uC_per_cm2": {"r²SCAN+rVV10": 69.2, "r²SCAN": 69.8, "PBEsol": 69.2, "LDA": 70.1}, "steepest_slope_as_a_field_there_and_back_MV_per_cm": {"r²SCAN+rVV10": [21.6, 30.6], "r²SCAN": [22.2, 31.4], "PBEsol": [22.1, 29.7], "LDA": [22.1, 29.4]}, "reversed_state's_energy_meV_per_formula_unit": {"r²SCAN+rVV10": 27.2, "r²SCAN": 28.0, "PBEsol": 25.2, "LDA": 25.2}, "r²SCAN+rVV10": {"anions'_mean_travel_against_the_cations_A": 0.754, "effective_charge_of_an_anion_over_that_travel_e": -2.02, "images": {"charge_switched_uC_per_cm2": [0.0, 7.4, 16.9, 30.0, 47.0, 65.5, 89.6, 110.1, 121.8, 130.4, 138.4], "energy_meV_per_formula_unit": [0.0, 10.3, 48.6, 105.8, 159.8, 177.2, 157.3, 123.7, 101.5, 48.8, 27.2], "largest_force_left_eV_per_A": 0.08}}, "top": {"r²SCAN+rVV10": {"a_b_c_A": [5.283, 5.01, 5.077], "volume_per_cation_site_A3": 33.59, "by_element": {"Eu": {"coordination": 6.6, "bond_A": 2.328, "bader_charge_e": 2.2}, "Hf": {"coordination": 6.2, "bond_A": 2.115, "bader_charge_e": 2.71}, "O": {"coordination": 3.1, "bond_A": 2.121, "bader_charge_e": -1.36}}, "mean_anion_shifts_from_fluorite_A": {"tetragonal_along_a": 0.345, "polar_along_c": 0.598, "antipolar_along_c": 0.596}}, "gap_eV": {"r²SCAN+rVV10": 3.75, "HSE06": 4.83}}}}, "easiest_uniform_route": {"r²SCAN+rVV10": "with the layers changing roles", "r²SCAN": "with the layers changing roles", "PBEsol": "with the layers changing roles", "LDA": "with the layers changing roles", "HSE06": "with the layers changing roles"}, "lowest_free_path_found": {"search": "PET-MAD relaxed 8 paths, towards 2 reversed states. The one that was kept, by its r²SCAN+rVV10 top, began as the route with the layers changing roles, taken as a moving front. It has 1 high summit in PET-MAD, of which r²SCAN+rVV10 refined 1.", "barrier_meV_per_formula_unit": {"r²SCAN+rVV10": 47.8, "r²SCAN": 45.5}, "r²SCAN+rVV10": {"barrier_eV_per_cell": 1.53, "barrier_over_the_lowest_uniform_one": 0.94, "rows_of_oxygen_at_the_top": {"under a fifth of the way": 0, "on their way": 3, "over four fifths of the way": 13}}, "top": {"r²SCAN+rVV10": {"a_b_c_A": [5.26, 5.102, 5.11], "volume_per_cation_site_A3": 34.28, "by_element": {"Eu": {"coordination": 6.8, "bond_A": 2.323, "bader_charge_e": 2.21}, "Hf": {"coordination": 6.3, "bond_A": 2.12, "bader_charge_e": 2.72}, "O": {"coordination": 3.3, "bond_A": 2.137, "bader_charge_e": -1.37}}, "mean_anion_shifts_from_fluorite_A": {"tetragonal_along_a": 0.293, "polar_along_c": -0.166, "antipolar_along_c": 0.179}}, "gap_eV": {"r²SCAN+rVV10": 4.27, "HSE06": 5.4}}}, "changes": {"from": "HfO2, stress-free", "the barrier to uniform reversal with the layers changing roles, in meV per formula unit": "Not compared, as the two cases' bands pass by different structures halfway.", "the barrier to uniform reversal across the cation planes, in meV per formula unit": {"r²SCAN+rVV10": 9.7, "r²SCAN": 4.2, "PBEsol": 3.1, "LDA": 7.8, "HSE06": 0.9, "methods_agree_on_the_sign": "too close to tell"}, "the barrier on the lowest free path found, in meV per formula unit": {"methods_agree_on_the_sign": "yes among these, but there is no value in PBEsol and LDA", "note": "The two paths lead to different reversed states, by different routes, which the methods can rank differently."}, "the polarisation that reverses across the cation planes, in μC/cm²": {"r²SCAN+rVV10": 1.0, "r²SCAN": 0.5, "PBEsol": 1.5, "LDA": 2.7, "methods_agree_on_the_sign": "yes"}}, "r²SCAN+rVV10_structure_at_the_top_with_the_layers_changing_roles": {"cell_A": [[10.492, 0.0, 0.0], [0.0, 10.215, 0.0], [0.0, 0.0, 10.215]], "fractional_positions": {"Eu": "0.0022 0.0001 0.0230; 0.2445 0.5149 0.2752; 0.5027 0.4819 0.5270; 0.4872 0.7509 0.7653", "Hf": "0.0099 0.0045 0.5258; 0.9943 0.2670 0.2831; 0.9924 0.2661 0.7799; 0.0126 0.4997 0.0273; 0.0082 0.4955 0.5308; 0.9824 0.7604 0.2786; 0.9843 0.7512 0.7713; 0.2328 0.9926 0.2701; 0.2388 0.9885 0.7730; 0.2433 0.2359 0.9973; 0.2637 0.2387 0.5137; 0.2331 0.5073 0.7657; 0.2596 0.7621 0.0273; 0.2422 0.7551 0.5302; 0.5101 0.0002 0.0243; 0.5178 0.0098 0.5338; 0.5154 0.2378 0.2685; 0.4899 0.2607 0.7865; 0.5181 0.4997 0.0179; 0.5094 0.7414 0.2554; 0.7411 0.9942 0.2841; 0.7404 0.9935 0.7811; 0.7694 0.2602 0.0309; 0.7674 0.2568 0.5318; 0.7367 0.4978 0.2811; 0.7377 0.4949 0.7764; 0.7644 0.7612 0.0256; 0.7572 0.7622 0.5328", "O": "0.1736 0.1049 0.1245; 0.1002 0.1249 0.3757; 0.1744 0.1040 0.6196; 0.1058 0.1262 0.8710; 0.1170 0.3637 0.1489; 0.1396 0.3719 0.4146; 0.1019 0.3730 0.6554; 0.1416 0.3732 0.8979; 0.1623 0.6081 0.0992; 0.0862 0.6257 0.3817; 0.1420 0.6177 0.6278; 0.0662 0.5980 0.8591; 0.1175 0.8544 0.1581; 0.1374 0.8817 0.4056; 0.1035 0.8709 0.6509; 0.1411 0.8569 0.8927; 0.4140 0.1640 0.1156; 0.3557 0.0834 0.3960; 0.4333 0.1581 0.6200; 0.3408 0.1397 0.8586; 0.3873 0.3506 0.3658; 0.3453 0.3722 0.6588; 0.3903 0.3749 0.9322; 0.4067 0.6236 0.1262; 0.3457 0.7173 0.3668; 0.3743 0.6303 0.6207; 0.3222 0.6393 0.8804; 0.3700 0.8885 0.1601; 0.3558 0.8960 0.6246; 0.3825 0.8966 0.9063; 0.6639 0.1218 0.1346; 0.5973 0.1003 0.3766; 0.6791 0.1047 0.6179; 0.5851 0.1071 0.8694; 0.6005 0.3765 0.1530; 0.6525 0.3508 0.3952; 0.6186 0.3546 0.6605; 0.6442 0.3618 0.9053; 0.6589 0.6238 0.1244; 0.5746 0.5896 0.3538; 0.6591 0.6159 0.6254; 0.5841 0.5920 0.8680; 0.6128 0.8784 0.1491; 0.6260 0.8568 0.3975; 0.6181 0.8770 0.6476; 0.6403 0.8720 0.9089; 0.9171 0.1667 0.1311; 0.8449 0.1440 0.3780; 0.9286 0.1571 0.6231; 0.8405 0.1406 0.8794; 0.8564 0.4030 0.1487; 0.8915 0.3971 0.3988; 0.8605 0.3943 0.6501; 0.8906 0.3864 0.9024; 0.9197 0.6539 0.1196; 0.8223 0.6549 0.3673; 0.9057 0.6509 0.6162; 0.8248 0.6438 0.8726; 0.8547 0.8887 0.1554; 0.8871 0.8926 0.4013; 0.8609 0.8974 0.6458; 0.8821 0.8775 0.8896"}}, "notes_on_the_results": {"doubts": ["In PBEsol and LDA no saddle was found near the free path's top, so it has no value there.", "The structure found as the free path's top lies no higher than an end of its path in HSE06 (43.2 meV per formula unit), so it's no top there, and isn't given as a barrier."]}, "run_times": ["tighter r²SCAN+rVV10 relaxations of the phases in our DFT code, 12 runs (94 atoms): 70 to 122 s each on 8 vCPUs (AMD EPYC 9755).", "one route's r²SCAN+rVV10 relaxations and elastic bands in our DFT code, with starts and steps from PET-MAD, 3 runs (94 atoms): 1,648 to 3,943 s each on 8 vCPUs (AMD EPYC 9755).", "a search for paths with PET-MAD, and its r²SCAN+rVV10 saddles in our DFT code, 2 runs (94 atoms): 656 to 1,072 s each on 16 vCPUs (Intel Xeon 6975P-C).", "r²SCAN+rVV10 single points in our DFT code, with a search for lower electronic states and Bader charges (94 atoms): 2,797 s on 8 vCPUs (AMD EPYC 9755).", "the phases, bands and saddle relaxed again in r²SCAN, in our DFT code, with steps from PET-MAD (94 atoms): 2,810 s on 8 vCPUs (AMD EPYC 9755).", "tighter r²SCAN relaxations of the phases in our DFT code (94 atoms): 253 s on 8 vCPUs (AMD EPYC 9755).", "r²SCAN single points in our DFT code, with a search for lower electronic states (94 atoms): 1,112 s on 8 vCPUs (AMD EPYC 9755).", "the phases, bands and saddle relaxed again in PBEsol, in our DFT code, with steps from PET-MAD (94 atoms): 1,399 s on 8 vCPUs (AMD EPYC 9755).", "tighter PBEsol relaxations of the phases in our DFT code (94 atoms): 215 s on 8 vCPUs (AMD EPYC 9755).", "PBEsol single points in our DFT code, with a search for lower electronic states (94 atoms): 393 s on 8 vCPUs (AMD EPYC 9755).", "the phases, bands and saddle relaxed again in LDA, in our DFT code, with steps from PET-MAD (94 atoms): 1,496 s on 8 vCPUs (AMD EPYC 9755).", "tighter LDA relaxations of the phases in our DFT code (94 atoms): 252 s on 8 vCPUs (AMD EPYC 9755).", "LDA single points in our DFT code, with a search for lower electronic states (94 atoms): 515 s on 8 vCPUs (AMD EPYC 9755).", "HSE06 single points in our DFT code, with a search for lower electronic states, 2 runs (94 atoms): 15 to 91 s each on one H100.", "r²SCAN+rVV10 single points in our DFT code, with a search for lower electronic states and Berry phases (94 atoms): 2,684 s on 8 vCPUs (AMD EPYC 9755).", "r²SCAN single points in our DFT code, with a search for lower electronic states and Berry phases (94 atoms): 2,405 s on 8 vCPUs (AMD EPYC 9755).", "PBEsol single points in our DFT code, with a search for lower electronic states and Berry phases (94 atoms): 1,180 s on 8 vCPUs (AMD EPYC 9755).", "LDA single points in our DFT code, with a search for lower electronic states and Berry phases (94 atoms): 1,467 s on 8 vCPUs (AMD EPYC 9755).", "r²SCAN+rVV10 single points in our DFT code, with a search for lower electronic states, 2 runs (94 atoms): 312 to 371 s each on 8 vCPUs (AMD EPYC 9755)."]}